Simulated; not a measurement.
{"material": "amorphous SiO₂/largely crystalline HfO₂ with an oxide layer of 50% La and 50% Nb", "family": "dipole layers between amorphous silica and largely crystalline hafnia", "design": {"dopant": "La", "codopant": "Nb", "share": 50}, "added_cations_1e14_per_cm2": {"La": 3.63, "Nb": 3.63}, "method": "Learned potentials made this structure. NEP89 quenched the two films, and PET-MAD relaxed them, and then, with every mass set to 25 u, melted the middle of the stack at 5000 K, held it at 3200 K for 4.5 ps, cooled it to 1400 K in 9 ps and then to 100 K, and relaxed it. r²SCAN at 500 eV (PAW, Γ point, dipole correction) then relaxed it for up to 12 steps, towards 0.12 eV/Å. Atoms tagged 0 stayed where the potentials put them, and those tagged 2 moved as one body. The undoped stacks' and crystalline oxides' values were calculated beforehand in the DFT code, with the same PAW files. A threshold shift is the vacuum step of a blank, which is the same stack with a layer of HfO₂, less this stack's.", "check_against_measurements": "This method missed its check: for six elements, differences between mean shifts were 0.32 V off, where 0.25 was allowed and predicting no change gives 0.44. That supports a large change's direction, and not its size. The other quantities are unchecked. No measured shift was compared for Nb.", "limits": "There is no silicon channel, gate metal or fixed charge, and the layer was put at the interface by hand. The potentials have no explicit long-range electrostatics. PET-MAD's energies favour large dipoles more than r²SCAN's do, so it probably exaggerates differences between layers. The slab's free faces can set its gap. The melt's height is fixed by an assumed volume for each oxide, which the added thickness mostly repeats.", "note": "This is one small glass. Its step scatters from glass to glass by 0.6 to 1.2 V, depending on the layer, so only the mean of many is a prediction. A state's shares are as the DFT code divides it among the atoms, and another division would give other shares.", "zero_of_the_shifts": "The blank only adds HfO₂ to HfO₂, which should shift nothing, yet its vacuum step lies 0.26 ± 0.05 V from that of the stack with no layer, for an unknown cause. So the zero of these shifts is unsure by about that much, and those from the blank were mostly more negative than the measured ones.", "threshold_shift_of_all_cells_V": {"mean": -0.347, "standard_error": 0.067, "cells": 127, "mean_from_the_stack_with_no_layer": -0.077}, "r2SCAN": {"vacuum_step_hafnia_less_silica_eV": -1.863, "slab_gap_eV": 3.939, "highest_filled_state_shares": {"Si": 0.02, "O": 0.96, "Hf": 0.01, "La": 0.01, "Nb": 0.01}, "lowest_empty_state_shares": {"Si": 0.01, "O": 0.31, "Hf": 0.07, "La": 0.01, "Nb": 0.59}, "threshold_shift_V": 0.031, "largest_force_left_eV_per_angstrom": 0.168, "dopants": {"La": {"effective_coordination_number": 6.12, "oxygen_bond_angstrom": 2.494, "share_of_its_oxygens_on_Si": 0.41, "share_of_its_oxygens_on_Hf": 0.36}, "Nb": {"effective_coordination_number": 4.62, "oxygen_bond_angstrom": 1.92, "share_of_its_oxygens_on_Si": 0.5, "share_of_its_oxygens_on_Hf": 0.2}}, "Si_O_Si_bridges": 40, "oxygens_on_one_Si": 16, "O_O_bonds": 0}, "structure_from_the_learned_potentials": {"cell_angstrom": [10.5, 10.5, 30.0], "elements": "Si O O O O Si O Si O O O O O O O O Si O O O O Si Si O Si Si Si Si O O O O O O O O O Si O O O Si Si O O O Si O Si Si Si Si O O Si O O O O O O O Si Si O O Si Si O Si O O Hf O O O Hf O O Hf O Hf Hf Hf O O O Hf Hf Hf O O O O O O O O O O O Hf O Hf Hf O O O Hf Hf O Hf O Hf O O O O O Hf Hf O O O O O Hf O O O O Hf Hf O Hf O O O O O O O Hf Hf O O O O O La La La Nb O O O O Nb O O Nb O O O O O Nb La", "tags": "111110011001101000000000011101110111111111001001100110110110101100000001212111111121211212121212122122221121111111212222212221112212211122221222111111111111111111111111", "positions_angstrom": [[1.14, 9.247, 11.344], [6.062, 3.825, 11.425], [0.34, 5.533, 12.271], [0.925, 7.705, 10.931], [4.012, 0.06, 10.449], [8.188, 0.898, 6.951], [1.486, 5.811, 5.303], [3.669, 10.271, 12.001], [2.972, 3.305, 14.102], [5.612, 6.841, 7.299], [10.018, 4.666, 8.562], [8.171, 3.202, 9.955], [9.679, 4.192, 14.205], [2.063, 1.444, 7.922], [8.745, 9.06, 10.499], [3.98, 1.221, 5.974], [5.26, 0.381, 6.545], [0.76, 6.857, 7.618], [5.217, 0.581, 8.145], [10.128, 4.132, 6.055], [8.543, 2.496, 7.278], [6.962, 6.324, 8.098], [1.515, 7.2, 6.212], [6.756, 0.891, 6.139], [4.861, 9.972, 9.253], [1.428, 6.227, 11.321], [9.334, 2.232, 10.594], [6.208, 8.146, 17.119], [9.312, 0.175, 5.977], [2.955, 1.193, 12.442], [5.264, 4.549, 13.833], [2.86, 6.066, 12.126], [3.102, 7.544, 6.425], [10.444, 9.818, 12.245], [7.95, 9.584, 13.072], [2.49, 9.172, 12.23], [6.251, 9.406, 9.856], [0.122, 1.182, 17.052], [1.423, 10.244, 10.099], [10.374, 1.711, 9.44], [6.766, 5.491, 9.521], [6.035, 3.417, 12.993], [1.259, 4.335, 6.016], [4.125, 8.691, 8.56], [1.617, 5.516, 9.888], [7.865, 5.227, 7.232], [2.407, 1.551, 6.292], [8.345, 5.061, 11.791], [9.68, 4.447, 12.563], [0.943, 5.465, 8.439], [9.067, 4.085, 7.311], [7.727, 9.153, 9.261], [0.246, 7.832, 15.845], [0.387, 9.993, 7.842], [8.868, 9.973, 11.853], [9.83, 2.586, 16.674], [1.448, 0.438, 5.596], [8.601, 0.999, 11.328], [5.227, 2.036, 13.333], [7.754, 7.709, 8.53], [10.092, 3.091, 11.749], [8.077, 10.421, 8.297], [7.351, 4.446, 10.634], [3.637, 1.88, 13.709], [0.643, 8.482, 5.659], [5.111, 9.277, 6.22], [0.287, 9.986, 6.218], [4.492, 8.036, 7.103], [2.027, 2.975, 5.558], [0.948, 0.635, 8.843], [1.867, 4.512, 7.519], [3.654, 0.79, 14.929], [8.462, 9.848, 23.159], [8.732, 9.874, 21.055], [4.581, 9.841, 24.645], [6.01, 2.875, 20.935], [10.098, 1.114, 20.563], [3.35, 1.19, 19.036], [0.797, 1.239, 18.629], [2.256, 6.308, 19.252], [3.472, 9.913, 20.944], [4.844, 8.124, 20.543], [0.627, 1.087, 24.256], [2.226, 9.82, 19.228], [7.347, 1.099, 22.876], [0.963, 4.625, 18.946], [3.568, 6.331, 21.029], [5.879, 1.094, 24.27], [7.673, 6.075, 18.955], [3.219, 6.332, 23.165], [0.64, 8.281, 18.68], [1.772, 9.834, 24.683], [5.91, 8.752, 18.646], [4.582, 6.336, 24.647], [3.309, 8.085, 19.195], [1.774, 6.332, 24.684], [0.747, 2.814, 20.728], [7.027, 6.348, 24.697], [1.777, 2.833, 24.683], [8.768, 4.352, 19.079], [4.632, 4.592, 22.682], [0.63, 8.085, 24.26], [4.628, 1.089, 22.684], [0.629, 4.584, 24.259], [2.222, 2.982, 19.302], [8.656, 1.115, 19.149], [4.584, 2.844, 24.639], [7.274, 3.956, 16.298], [7.418, 2.776, 19.497], [10.03, 8.116, 20.528], [8.732, 2.825, 21.074], [4.79, 1.145, 20.583], [0.758, 6.45, 20.67], [10.129, 4.62, 20.564], [9.874, 1.099, 22.672], [3.495, 2.875, 20.984], [9.879, 8.093, 22.677], [4.632, 8.084, 22.687], [9.832, 9.848, 24.63], [5.878, 4.594, 24.272], [8.465, 6.348, 23.165], [7.69, 8.692, 16.631], [7.35, 8.096, 22.879], [7.027, 2.845, 24.692], [7.024, 9.846, 24.689], [6.006, 9.842, 20.929], [4.954, 4.68, 20.585], [9.212, 6.407, 17.514], [2.101, 1.084, 22.868], [9.833, 6.342, 24.638], [4.814, 2.215, 16.75], [8.463, 2.849, 23.161], [3.218, 9.835, 23.166], [0.729, 9.896, 20.648], [7.374, 9.988, 19.482], [8.746, 6.283, 20.886], [9.876, 4.596, 22.676], [2.105, 8.083, 22.875], [7.349, 4.601, 22.881], [2.101, 4.584, 22.87], [6.262, 4.399, 18.912], [9.835, 2.844, 24.632], [5.88, 8.092, 24.274], [3.217, 2.836, 23.161], [2.843, 9.952, 17.288], [4.149, 6.314, 15.064], [6.176, 1.146, 19.078], [9.84, 10.255, 17.085], [1.313, 1.112, 15.983], [5.004, 4.53, 16.718], [2.743, 8.055, 15.764], [6.341, 10.176, 14.474], [8.325, 2.919, 15.272], [8.495, 8.214, 19.141], [5.132, 8.665, 16.067], [2.408, 3.062, 17.255], [1.754, 5.662, 14.662], [3.177, 1.329, 16.734], [7.512, 3.076, 13.513], [7.771, 1.238, 15.506], [9.627, 8.304, 17.153], [6.319, 6.549, 17.415], [2.287, 6.334, 17.262], [4.886, 9.765, 12.864], [6.057, 6.485, 20.361], [3.584, 4.655, 19.089], [3.311, 5.239, 13.79], [0.474, 4.946, 16.419]]}, "structure_after_r2SCAN": {"cell_angstrom": [10.5, 10.5, 30.0], "elements": "Si O O O O Si O Si O O O O O O O O Si O O O O Si Si O Si Si Si Si O O O O O O O O O Si O O O Si Si O O O Si O Si Si Si Si O O Si O O O O O O O Si Si O O Si Si O Si O O Hf O O O Hf O O Hf O Hf Hf Hf O O O Hf Hf Hf O O O O O O O O O O O Hf O Hf Hf O O O Hf Hf O Hf O Hf O O O O O Hf Hf O O O O O Hf O O O O Hf Hf O Hf O O O O O O O Hf Hf O O O O O La La La Nb O O O O Nb O O Nb O O O O O Nb La", "tags": "111110011001101000000000011101110111111111001001100110110110101100000001212111111121211212121212122122221121111111212222212221112212211122221222111111111111111111111111", "positions_angstrom": [[1.142, 9.391, 11.388], [6.116, 4.242, 11.535], [0.525, 5.657, 12.185], [0.958, 7.882, 10.876], [4.1, 0.028, 10.536], [8.188, 0.898, 6.951], [1.486, 5.811, 5.303], [3.634, 10.506, 12.079], [2.925, 3.883, 13.54], [5.612, 6.841, 7.299], [10.018, 4.666, 8.562], [8.132, 3.281, 9.988], [9.68, 4.492, 14.044], [2.063, 1.444, 7.922], [8.73, 9.13, 10.511], [3.98, 1.221, 5.974], [5.26, 0.381, 6.545], [0.76, 6.857, 7.618], [5.217, 0.581, 8.145], [10.128, 4.132, 6.055], [8.543, 2.496, 7.278], [6.962, 6.324, 8.098], [1.515, 7.2, 6.212], [6.756, 0.891, 6.139], [4.861, 9.972, 9.253], [1.532, 6.426, 11.216], [9.348, 2.33, 10.56], [6.648, 9.293, 16.975], [9.312, 0.175, 5.977], [2.892, 1.465, 12.279], [5.273, 5.009, 13.958], [2.995, 6.5, 11.946], [3.102, 7.544, 6.425], [10.408, 9.918, 12.262], [7.873, 9.828, 13.047], [2.445, 9.41, 12.361], [6.252, 9.4, 9.846], [0.382, 2.38, 17.101], [1.476, 10.35, 10.133], [10.349, 1.722, 9.414], [6.754, 5.55, 9.504], [5.984, 3.855, 13.088], [1.259, 4.335, 6.016], [4.125, 8.691, 8.56], [1.682, 5.623, 9.838], [7.865, 5.227, 7.232], [2.407, 1.551, 6.292], [8.502, 5.261, 11.658], [9.814, 4.63, 12.426], [0.943, 5.465, 8.439], [9.067, 4.085, 7.311], [7.726, 9.154, 9.253], [0.668, 9.139, 15.665], [0.387, 9.993, 7.842], [8.847, 10.084, 11.829], [9.94, 3.687, 16.795], [1.448, 0.438, 5.596], [8.604, 1.123, 11.332], [5.11, 2.477, 13.101], [7.754, 7.709, 8.53], [10.145, 3.218, 11.669], [8.077, 10.421, 8.297], [7.409, 4.602, 10.636], [3.501, 2.391, 13.437], [0.643, 8.482, 5.659], [5.111, 9.277, 6.22], [0.287, 9.986, 6.218], [4.492, 8.036, 7.103], [2.027, 2.975, 5.558], [0.948, 0.635, 8.843], [1.867, 4.512, 7.519], [3.498, 1.534, 14.82], [8.893, 11.12, 23.048], [9.135, 11.122, 20.939], [5.013, 11.113, 24.534], [6.423, 4.114, 20.829], [10.515, 2.372, 20.476], [3.746, 2.398, 18.899], [1.19, 2.515, 18.579], [2.62, 7.594, 19.048], [3.89, 11.16, 20.842], [5.265, 9.364, 20.427], [1.059, 2.359, 24.145], [2.63, 11.008, 19.132], [7.778, 2.371, 22.765], [1.37, 5.84, 18.865], [3.992, 7.596, 20.924], [6.31, 2.366, 24.159], [8.058, 7.309, 18.844], [3.65, 7.604, 23.054], [1.098, 9.42, 18.618], [2.204, 11.106, 24.573], [6.371, 9.975, 18.467], [5.013, 7.608, 24.536], [3.76, 9.318, 19.073], [2.205, 7.604, 24.573], [1.177, 4.068, 20.654], [7.458, 7.62, 24.587], [2.208, 4.105, 24.572], [9.178, 5.606, 18.967], [5.063, 5.864, 22.571], [1.061, 9.357, 24.15], [5.059, 2.361, 22.573], [1.06, 5.857, 24.149], [2.652, 4.216, 19.209], [9.069, 2.376, 19.081], [5.016, 4.116, 24.528], [7.427, 4.828, 16.281], [7.818, 4.036, 19.383], [10.44, 9.346, 20.41], [9.147, 4.106, 20.969], [5.21, 2.385, 20.448], [1.167, 7.678, 20.565], [10.538, 5.872, 20.469], [10.306, 2.371, 22.561], [3.92, 4.125, 20.866], [10.31, 9.365, 22.566], [5.063, 9.356, 22.576], [10.263, 11.12, 24.519], [6.31, 5.866, 24.161], [8.896, 7.62, 23.054], [8.138, 9.746, 16.439], [7.781, 9.368, 22.768], [7.459, 4.118, 24.581], [7.456, 11.118, 24.578], [6.424, 11.096, 20.765], [5.348, 5.946, 20.463], [9.645, 7.606, 17.423], [2.532, 2.356, 22.757], [10.264, 7.614, 24.527], [5.005, 3.185, 16.247], [8.894, 4.121, 23.05], [3.649, 11.107, 23.056], [1.129, 11.14, 20.531], [7.806, 11.235, 19.33], [9.154, 7.537, 20.789], [10.308, 5.868, 22.565], [2.536, 9.355, 22.764], [7.78, 5.873, 22.77], [2.532, 5.856, 22.759], [6.651, 5.648, 18.833], [10.266, 4.116, 24.521], [6.312, 9.364, 24.163], [3.648, 4.108, 23.051], [3.083, 11.091, 17.172], [4.226, 7.092, 14.797], [6.576, 2.41, 18.937], [10.218, 11.407, 17.179], [1.488, 2.492, 15.949], [5.232, 5.621, 16.583], [3.237, 9.266, 15.346], [6.598, 11.187, 14.236], [8.434, 3.626, 15.366], [8.912, 9.444, 19.023], [5.54, 9.753, 15.92], [2.856, 4.308, 17.159], [1.835, 6.132, 14.568], [3.38, 2.436, 16.577], [7.365, 3.327, 13.704], [8.028, 1.936, 15.799], [10.047, 9.474, 16.998], [6.705, 7.7, 17.287], [2.606, 7.523, 17.085], [4.682, 10.163, 13.224], [6.476, 7.747, 20.253], [3.978, 5.91, 18.969], [3.377, 5.827, 13.674], [0.737, 5.954, 16.509]]}, "run_times": ["melt and quench of 2 cells with the learned potential PET-MAD, 64 runs (168 atoms): 2,417 to 5,120 s each on 4 vCPUs (AMD EPYC, Intel Xeon).", "r²SCAN relaxation, 127 runs (168 atoms): 125 to 1,059 s each on 16 vCPUs (AMD EPYC, Intel Xeon).", "HSE06 single point, 4 runs (168 atoms): 414 to 1,059 s each on 16 vCPUs (AMD EPYC, Intel Xeon)."]}